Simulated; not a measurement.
{"formula": "EuAg", "space_group": "Pnma", "property": "Bader charges", "method": {"name": "r²SCAN, with Bader's analysis of the density", "program": "our DFT code", "known_error": "In our tests on over 100 crystals, our DFT code's and VASP's mean charges of an element differed by 0.01 e in the median, and by about 0.3 e at most, in perchlorates, where our DFT code's match a calculation with all the electrons."}, "notes": ["A Bader charge is not an oxidation state: in a salt it's usually smaller, and in an alloy it also counts how the atoms share the space.", "Our own script averages the atoms' charges, and gives any maximum of the density on a bond between two like atoms of a non-metal or metalloid to those atoms.", "Electrons between the atoms, as in an electride, count as an atom's unless the density has a maximum there.", "The remaining notes are on the crystal's structure and ground state.", "r²SCAN puts Eu's filled 4f levels too high, which narrows the gap of a compound of divalent Eu or closes it, and its volume can be 5% too small.", "r²SCAN can choose the wrong magnetic order in a metal."], "values": {"mean_charges_e": {"Eu": 1.16, "Ag": -1.16}, "mean_basin_volumes_Å3": {"Eu": 24.7, "Ag": 33.0}}, "structure": {"cell": {"a": 7.97, "b": 4.714, "c": 6.145}, "sites": [["Eu", "4c", 0.1792, 0.25, 0.1317], ["Ag", "4c", 0.0359, 0.25, 0.6267]], "relaxed_in": "r²SCAN", "starting_structure": "a measured one from the Crystallography Open Database"}, "ground_state": {"method": "r²SCAN", "program": "our DFT code", "energy_above_hull_meV_per_atom": 0, "magnetic_order": "ferromagnetic"}, "run_times": {"this_property": ["Our DFT code, r²SCAN single point with Bader charges (8 atoms, 384 k-points, spin-polarised): 37 s on 16 vCPUs (AMD EPYC)."]}}